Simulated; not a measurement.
{"formula": "CsPbBr3", "space_group": "Pnma", "property": "the elastic constants, and the bulk, shear and Young's moduli", "method": {"name": "small strains, starting from the crystal as relaxed in MS2", "program": "VASP 6.6.1", "run_in": "MS2", "as_run": ["VASP strained the relaxed crystal, in MS2."], "in_general": "The cell is strained slightly along each independent direction, its atoms are relaxed, and the elastic constants are read from the stresses, in the ground state's own method and magnetic order. The moduli are Hill's means for a dense polycrystal at 0 K. They say how a perfect crystal gives at first, and nothing of when it yields or breaks. Our DFT code, VASP or ABINIT gives the forces and stresses, and our own scripts fit the constants to them. Outside our DFT code they also relax the atoms, and they correct VASP's stress for its cutoff."}, "notes": ["VASP strained the relaxed crystal, in MS2."], "structure": {"cell": {"a": 8.428, "b": 11.765, "c": 8.112}, "sites": [["Cs", "4c", 0.0586, 0.25, 0.4827], ["Pb", "4a", 0, 0, 0], ["Br", "4c", 0.4909, 0.25, 0.5646], ["Br", "8d", 0.2057, 0.5341, 0.7026]], "relaxed_in": "MS2", "starting_structure": "a measured one from the Crystallography Open Database"}, "values": {"bulk_modulus_in_GPa": 19, "shear_modulus_in_GPa": 7, "Young's_modulus_in_GPa": 19}, "notes_on_the_results": {"notes": ["Elastic constants in GPa (atoms relaxed under strains of about 1%, x along a and y in the plane of a and b): C₁₁ = 29.5, C₁₂ = 11.7, C₁₃ = 17.9, C₂₂ = 38.4, C₂₃ = 13.5, C₃₃ = 21.3, C₄₄ = 5.7, C₅₅ = 13.1, C₆₆ = 6.6.", "A polycrystal, by Hill's mean: bulk modulus 19.2 GPa, shear modulus 7.3 GPa, Young's modulus 19.3 GPa, Poisson's ratio 0.33."]}, "run_times": {"this_calculation": ["The learned potential PET-OMat, finite-difference Hessian to precondition DFT's relaxation, 7 runs (20 atoms): 7 to 8 s each on 4 vCPUs (Intel Xeon), summing to 55 s.", "VASP, MS2 relaxation in a fixed cell for the elastic constants, 7 runs (20 atoms, 24 k-points): from 5.2 min (2 steps) to 15 min (4 steps) on 16 vCPUs, summing to 73 min.", "Together these used 20 vCPU-hours."]}}